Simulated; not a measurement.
{"formula": "AlTaO4", "space_group": "I4_1md", "property": "point defect", "of": {"defect": "interstitial O"}, "method": {"name": "HSE06 supercell at one k-point, with the atoms held where r²SCAN left them after a search in PBEsol, and corrected for its size", "program": "VASP 6.6.1, with our DFT code for the band gap and the permittivities, and pydefect 0.10.1 for the correction"}, "notes": ["Charges from 0 to −2 were calculated, in a supercell of 96 atoms whose images lie 10.9 Å apart. There, at one mean-value k-point, away from Γ, VASP relaxed nine defect structures with PBEsol, and then, with r²SCAN, the best at each charge that the defect held. A relaxation stops, often at its first step in the second functional, once it is predicted to gain under 4 meV more in the first or 8 meV in the second, and that gain is counted. One that runs out of steps may have up to 50 meV left. The size correction (after Kumagai and Oba) uses a static permittivity of 18 to 35 by axis.", "Only its likeliest places were calculated, so a lower one may have been missed. Only the nearest neighbours are listed, so longer bonds may be left out.", "In such a compound of Ta, HSE06's gap may be too wide as well as too narrow, and the levels' depths err with it.", "The remaining notes are on the crystal's structure and ground state.", "In a wide-gap oxide of Ti, V, Nb, Ta, Mo or W, the gap in r²SCAN is typically 0 to 15% below the measured edge of absorption, by our tests."], "caution": "Some of these results are doubtful; see the notes after them.", "values": {"host_band_gap_eV": 4.28, "stable_charges": [0, -2], "further_charges_may_be_stable": true, "transition_levels": [{"charges": "0/-2", "above_valence_band_eV": 2.29, "below_conduction_band_eV": 1.99}]}, "structure": {"cell": {"a": 6.468, "c": 5.914}, "sites": [["Al", "4a", 0, 0, 0], ["Ta", "4a", 0, 0, 0.4895], ["O", "8b", 0, 0.1941, 0.7623], ["O", "8b", 0, 0.1997, 0.2486]], "relaxed_in": "r²SCAN", "starting_structure": "a calculated one from the Alexandria database"}, "ground_state": {"method": "r²SCAN", "program": "our DFT code", "energy_above_hull_meV_per_atom": 42, "magnetic_order": "none"}, "notes_on_the_results": {"notes": ["VASP then ran HSE06 on four of the defect's structures and on the perfect cell, with the atoms held. Those are the states that were stable in r²SCAN or might become so, and the hybrid hasn't tested any other charge. The valence-band top is the perfect cell's highest level, moved by r²SCAN's step from its k-point to the true top, and the gap of 4.3 eV is HSE06's by our DFT code. These values leave out spin–orbit coupling, which narrows the ground state's gap by 0.03 eV.", "As the Fermi level rises through the gap, the defect's charge goes from 0 to −2. (0/−2) lies 2.29 eV above the valence-band top and 1.99 eV below the conduction-band bottom. It takes more than one electron at once (negative U), and there the charge −1 lies 0.76 eV higher. No positive state was found to be stable in the gap.", "Counting from the valence-band top, the study from r²SCAN's energies, in the same gap, has (0/−2) at 2.25 eV.", "At a charge of −2, it has 2 Ta at 1.98 to 2.06 Å, 1 Al at 2.00 Å and 3 O at 2.17 to 2.29 Å, and one O atom has moved 1.1 Å away from it. At a charge of 0, it has 1 O at 1.48 Å.", "At a charge of 0, HSE06 leaves a force of 1.4 eV/Å, net of any in the perfect cell, on an atom, so that state might gain up to some tenths of an eV by relaxing.", "No run was made at a positive charge, since the search stops where PBEsol shows no level of the defect's own for more holes, so such a state isn't ruled out.", "The remaining notes are on the crystal's structure and ground state.", "The crystal lies 42 meV per atom above another structure of this formula, a measured one (COD 9004254) in space group Pbcn."], "on_the_method": {"known_error": "This sort of defect wasn't checked systematically, but donors' levels deeper than 0.1 eV were 0.3 eV from measured ones on average, and anion vacancies' 0.5 eV."}}, "run_times": {"this_property": ["Our DFT code, r²SCAN single point (12 atoms, 72 k-points): 15 s on 4 vCPUs (Intel Xeon).", "Our DFT code, HSE06 single point (12 atoms, 45 k-points): 11 s on 16 vCPUs (AMD EPYC).", "Our DFT code, r²SCAN single point with band energies (12 atoms, 192 k-points, bands at 4 k-points): 7 s on 4 vCPUs (Intel Xeon).", "Our DFT code, r²SCAN DFPT Γ-point phonons, permittivity and Born charges with their ground state (12 atoms, 72 k-points, further k-points of its own for the field's response): 22 s on 16 vCPUs (AMD EPYC).", "pydefect, finite-size charge corrections, 18 runs: 2 to 4 s each on 4 vCPUs, summing to 42 s.", "Its runs, timed or not, include those on the perfect crystal, and the semilocal search for the defect's structures."]}}